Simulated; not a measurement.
{"formula": "Sc5GeO5", "space_group": "C2/m", "property": "relaxed structure and formation energy", "method": {"name": "r²SCAN", "program": "dft", "known_error": "On oxides and halides in our tests, it missed measured formation enthalpies by 0.07 eV per atom and volumes by 1% on average. Its competing phases and elements may have used one too. Put on one zero, their energies agreed within 0.13 meV per atom in nine of ten, but about one magnetic run in fifty ended in another state."}, "notes": ["DFT took every step of the relaxation. No distortion of lower symmetry was looked for, except any that an order of spins or orbitals brings, so the crystal may be unstable against one.", "The hull is built from a list of measured and predicted phases of these elements, in the same method. Most of those were relaxed by a learned potential and then loosely by DFT, which in a few left the potential's cell as it was.", "In our tests the cohesive energies of 22 transition metals missed by 0.4 eV per atom on average, and a compound carries its elements' errors in proportion.", "The states at the Fermi level are averaged over about 0.1 eV.", "A label such as Sc1 counts that element's sites, in the structure's order.", "The formation energy is relative to hcp Sc (ferromagnetic in r²SCAN, unlike the real metal; the moments lower it by about 40 meV per atom), diamond Ge and O₂ molecules.", "Our list of phases has no other structure of this formula, so none was compared."], "caution": "Some of these results are doubtful; see the notes after them.", "structure": {"cell": {"a": 11.037, "b": 4.78, "c": 6.783, "beta": 117.21}, "sites": [["Sc", "2a", 0, 0, 0], ["Sc", "4i", 0.2736, 0, 0.6627], ["Sc", "4i", 0.3517, 0, 0.2007], ["Ge", "2b", 0, 0.5, 0], ["O", "2d", 0, 0.5, 0.5], ["O", "4i", 0.1698, 0, 0.8443], ["O", "4i", 0.2028, 0, 0.3207]], "relaxed_in": "r²SCAN", "before_relaxation": {"source": "a guess, made by putting other elements into a known structure and scaling its cell", "space_group": "C2/m", "cell": {"a": 10.559, "b": 4.613, "c": 6.614, "beta": 108.72}, "sites": [["Sc", "2a", 0, 0, 0], ["Sc", "4i", 0.3358, 0, 0.6665], ["Sc", "4i", 0.3455, 0, 0.1792], ["Ge", "2b", 0, 0.5, 0], ["O", "2d", 0, 0.5, 0.5], ["O", "4i", 0.1778, 0, 0.8512], ["O", "4i", 0.1801, 0, 0.328]]}}, "values": {"formation_energy_eV_per_atom": -2.708, "energy_above_hull_meV_per_atom": 437, "cohesive_energy_eV_per_atom": 6.18, "band_gap_eV": 0.0, "states_at_fermi_level_per_eV_per_atom": 0.2, "unenhanced_sommerfeld_coefficient_mJ_per_K2_per_mol_of_atoms": 0.48, "density_g_per_cm3": 3.94, "volume_Å3_per_atom": 14.47, "magnetic_order": "none", "dimensions_of_bonding": 3, "is_polar": false, "nearest_neighbours_Å": {"Sc–O": 1.94, "Sc–Ge": 2.39}, "neighbours": {"Sc1": "4 O (2 at 2.30 and 2 at 2.54 Å) and 2 Ge at 2.39 Å [ScO₄, flat, with angles of 79, 101 and 180°]", "Sc2": "4 O (1 at 2.03, 1 at 2.08 and 2 at 2.40 Å, the nearest two 130° apart) and 1 Ge at 2.50 Å [ScO₄, with angles of 92, 93, 130 and 169°; 1 more O at 3.16 Å]", "Sc3": "5 O at 1.94 to 2.41 Å and 1 Ge at 2.56 Å", "Ge": "6 Sc (2 at 2.39, 2 at 2.50 and 2 at 2.56 Å) [octahedron, angles 83 to 97°]", "O1": "2 Sc at 1.94 Å (180° apart)", "O2": "5 Sc (1 at 2.03 and 4 at 2.33 to 2.54 Å)", "O3": "5 Sc at 2.08 to 2.40 Å"}, "shortest_distances_of_other_pairs_Å": {"Sc–Sc": 3.11}, "lowest_mixture_of_other_formulas": [{"formula": "Sc2O3", "space_group": "Ia-3", "share_of_atoms": 0.758, "formation_energy_eV_per_atom": -3.857, "structure_is_from": "the Materials Project"}, {"formula": "Sc5Ge3", "space_group": "P6_3/mcm", "share_of_atoms": 0.242, "formation_energy_eV_per_atom": -0.919, "structure_is_from": "the Materials Project"}], "energy_above_that_mixture_meV_per_atom": 437}, "notes_on_the_results": {"notes": ["The crystal's relaxation moved far from the starting structure.", "Started from a learned potential's guess instead, DFT relaxes the crystal into another form, which isn't clearly lower.", "No lower state came from starting with parallel spins."]}, "run_times": {"relaxation_and_ground_state": ["The learned potential PET-MAD, first guess at the structure, which DFT may not use (11 atoms): 13 s on 4 vCPUs (AMD EPYC).", "r²SCAN single point, 8 runs (11 atoms): from 7 s (120 k-points, light settings) to 14 s (60 k-points, spin-polarised) on 4 vCPUs (AMD EPYC), summing to 90 s.", "r²SCAN single point, 2 runs (11 atoms, 576 k-points): 9 to 10 s each on 16 vCPUs (AMD EPYC).", "r²SCAN relaxation, 4 runs (11 atoms): from 4 s (100 k-points, 2 steps) to 11 s (108 k-points, 9 steps) on 16 vCPUs (AMD EPYC), summing to 36 s.", "r²SCAN single point with band energies (11 atoms, 288 k-points, bands at 396 k-points): 17 s on 16 vCPUs (AMD EPYC).", "Together these used 26 vCPU-minutes."]}}